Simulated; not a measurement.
{"formula": "V(SO4)F3", "space_group": "Pbcn", "property": "electric field gradients and quadrupole couplings", "method": {"name": "r²SCAN+rVV10", "program": "dft", "known_error": "In our tests on 74 crystals, 83 quadrupole couplings of various elements lay typically 10% from the measured ones, and within 25% four times in five, though small ones can be far off."}, "notes": ["The gradients are for atoms at rest. Vzz is the tensor's principal value of largest size. A coupling is the size of eQVzz/h, for the isotope's tabulated quadrupole moment Q (Stone, IAEA, INDC(NDS)-0833, 2021). A site's number counts its element's sites in the structure's order."], "caution": "The crystal's structure or ground state is in some doubt; see the notes after the results.", "values": {"sites": {"V": {"Vzz_1e21_V_per_m2": 12.7, "asymmetry": 0.39, "Vzz_axis": "towards a neighbouring F", "isotope": "51V", "quadrupole_coupling_size_MHz": 16.0, "highest_NQR_line_MHz": 3.37}, "S": {"Vzz_1e21_V_per_m2": -8.71, "asymmetry": 0.56, "isotope": "33S", "quadrupole_coupling_size_MHz": 14.6, "highest_NQR_line_MHz": 7.68}, "O1": {"Vzz_1e21_V_per_m2": 12.2, "asymmetry": 0.4, "isotope": "17O", "quadrupole_coupling_size_MHz": 7.53, "highest_NQR_line_MHz": 2.19}, "O2": {"Vzz_1e21_V_per_m2": 11.1, "asymmetry": 0.17, "isotope": "17O", "quadrupole_coupling_size_MHz": 6.9, "highest_NQR_line_MHz": 2.06}, "F1": {"Vzz_1e21_V_per_m2": 12.5, "asymmetry": 0.46}, "F2": {"Vzz_1e21_V_per_m2": -3.79, "asymmetry": 0.46}}}, "structure": {"cell": {"a": 10.364, "b": 7.034, "c": 7.043}, "sites": [["V", "4a", 0, 0, 0], ["S", "4c", 0, 0.3672, 0.25], ["O", "8d", 0.059, 0.2211, 0.1049], ["O", "8d", 0.1037, 0.4661, 0.3372], ["F", "4c", 0, 0.8909, 0.25], ["F", "8d", 0.1572, 0.0737, 0.4654]], "relaxed_in": "r²SCAN+rVV10", "starting_structure": "a calculated one from the Alexandria database"}, "ground_state": {"method": "r²SCAN+rVV10", "program": "dft", "energy_above_hull_meV_per_atom": 106, "magnetic_order": "none"}, "notes_on_the_results": {"notes": ["By Löwdin's projections, V's d orbitals hold 2.99 electrons, and dxy + dx²−y² − (dxz + dyz)/2 − dz² is +0.16, with z along the axis of Vzz. These counts move charge from anions to cations, so they compare only between sites with like neighbours, and to about 0.03 electron. A positive imbalance makes Vzz more positive, but uneven p orbitals, which aren't counted, often outweigh it.", "The remaining notes are on the crystal's structure and ground state.", "At its size, the gap in r²SCAN+rVV10 is typically 20 to 40% too narrow, by our tests, and can be under half the real one."]}, "run_times": {"this_property": ["r²SCAN+rVV10 single point with electric field gradients (36 atoms, 72 k-points): 22 s on 16 vCPUs (Intel Xeon).", "r²SCAN+rVV10 single point (36 atoms, 72 k-points): 37 s on 16 vCPUs (Intel Xeon).", "Together these used 16 vCPU-minutes."]}}